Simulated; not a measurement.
{"series": "Exchange of H in SiH2(NMe2)2 with a co-reactant, in the gas", "what_changes": "the co-reactant", "about": "These values are gathered from the members' own records, and the series may have further members that aren't given here. A pair of members is compared in the methods that have both. The methods disagree on it if two put it in opposite orders, each by more than any stated margin, and it's otherwise too close to tell if one is within that margin. Signs are counted likewise. A percentage is null where the mean size is within the margin. Agreement between methods doesn't show that they're right.", "quantities": [{"quantity": "the reaction's enthalpy at 298 K, in kJ/mol", "methods_and_checks": ["Single points, in Gaussian bases, on PBE0-D3(BJ) structures, with shared vibrational and spin–orbit terms. CCSD(T) is in a triple-zeta basis, with MP2's correction to quadruple zeta. A member may never have been made. The check that follows covers only the members that are marked as within it. On 30 measured exchange enthalpies (nearly all the mean, per ligand, of replacing all of a centre's halides, methyls or hydrides with HF or water), ωB97M-V is off by a mean of 5 kJ/mol (11%), and passes the marks that were set beforehand."], "members": [{"member": "HF, which leaves F on the centre and gives H–H", "note": "It's within the check.", "ωB97M-V": -152.3, "PBE0-D3(BJ)": -141.1, "r²SCAN-D4": -157.8, "ωB97M(2)": -150.6, "CCSD(T)": -152.6}, {"member": "NH3, which leaves NH2 on the centre and gives H–H", "note": "It's within the check.", "ωB97M-V": -57.9, "PBE0-D3(BJ)": -52.3, "r²SCAN-D4": -59.5, "ωB97M(2)": -56.9, "CCSD(T)": -58.7}, {"member": "H2O, which leaves OH on the centre and gives H–H", "note": "It's within the check.", "ωB97M-V": -103.8, "PBE0-D3(BJ)": -95.1, "r²SCAN-D4": -108.3, "ωB97M(2)": -102.7, "CCSD(T)": -104.7}], "agreement": {"margin": 4.0, "all methods": {"on_each_member's_sign": {"agree": 3, "disagree": 0}, "on_each_pair's_order": {"agree": 3, "disagree": 0}}, "PBE0-D3(BJ) against ωB97M-V": {"on_each_member's_sign": {"agree": 3, "disagree": 0}, "on_each_pair's_order": {"agree": 3, "disagree": 0}, "mean_difference": 8.5, "mean_absolute_difference_as_percent_of_the_mean_size": 8.1, "mean_absolute_difference_in_changes_between_members_as_percent_of_their_mean_size": 5.9}, "r²SCAN-D4 against ωB97M-V": {"on_each_member's_sign": {"agree": 3, "disagree": 0}, "on_each_pair's_order": {"agree": 3, "disagree": 0}, "mean_difference": -3.87, "mean_absolute_difference_as_percent_of_the_mean_size": 3.7, "mean_absolute_difference_in_changes_between_members_as_percent_of_their_mean_size": 4.1}, "ωB97M(2) against ωB97M-V": {"on_each_member's_sign": {"agree": 3, "disagree": 0}, "on_each_pair's_order": {"agree": 3, "disagree": 0}, "mean_difference": 1.27, "mean_absolute_difference_as_percent_of_the_mean_size": 1.2, "mean_absolute_difference_in_changes_between_members_as_percent_of_their_mean_size": 0.7}, "CCSD(T) against ωB97M-V": {"on_each_member's_sign": {"agree": 3, "disagree": 0}, "on_each_pair's_order": {"agree": 3, "disagree": 0}, "mean_difference": -0.667, "mean_absolute_difference_as_percent_of_the_mean_size": 0.6, "mean_absolute_difference_in_changes_between_members_as_percent_of_their_mean_size": 0.6}}}, {"quantity": "the saddle point's enthalpy over the separate reactants at 298 K, in kJ/mol", "methods_and_checks": ["Single points, in Gaussian bases, on PBE0-D3(BJ) structures, with shared vibrational and spin–orbit terms. CCSD(T) is in a triple-zeta basis, with MP2's correction to quadruple zeta. A member may never have been made. The check that follows covers only the members that are marked as within it. A check on 9 measured activation energies (of β-hydride elimination from alkyls of B, Al and Ga, and of the decay of SiH4, Si2H6 and GeH4) missed its marks, as only 5 gave a saddle in PBE0. With ωB97M-V added for such saddles, 9 of the same cases give one, and ωB97M-V is off by a mean of 10 kJ/mol (6.3%), and most on Si2H6, whose saddle lies under its products. Its changes between like molecules are 83% off, and too few are clear for a verdict. Any complex of the two reactants isn't calculated here. Where a Lewis acid meets a base such as NH3 or H2O, the barrier from their complex can be higher by 100 kJ/mol or more."], "members": [{"member": "HF, which leaves F on the centre and gives H–H", "ωB97M-V": 95.5, "PBE0-D3(BJ)": 89.8, "r²SCAN-D4": 81.1, "ωB97M(2)": 101.0, "CCSD(T)": 106.4}, {"member": "NH3, which leaves NH2 on the centre and gives H–H", "ωB97M-V": 142.6, "PBE0-D3(BJ)": 126.8, "r²SCAN-D4": 126.6, "ωB97M(2)": 146.3, "CCSD(T)": 147.2}, {"member": "H2O, which leaves OH on the centre and gives H–H", "ωB97M-V": 117.8, "PBE0-D3(BJ)": 108.2, "r²SCAN-D4": 103.1, "ωB97M(2)": 121.8, "CCSD(T)": 124.2}], "agreement": {"margin": 4.0, "all methods": {"on_each_member's_sign": {"agree": 3, "disagree": 0}, "on_each_pair's_order": {"agree": 3, "disagree": 0}}, "PBE0-D3(BJ) against ωB97M-V": {"on_each_member's_sign": {"agree": 3, "disagree": 0}, "on_each_pair's_order": {"agree": 3, "disagree": 0}, "mean_difference": -10.4, "mean_absolute_difference_as_percent_of_the_mean_size": 8.7, "mean_absolute_difference_in_changes_between_members_as_percent_of_their_mean_size": 21.4}, "r²SCAN-D4 against ωB97M-V": {"on_each_member's_sign": {"agree": 3, "disagree": 0}, "on_each_pair's_order": {"agree": 3, "disagree": 0}, "mean_difference": -15.0, "mean_absolute_difference_as_percent_of_the_mean_size": 12.7, "mean_absolute_difference_in_changes_between_members_as_percent_of_their_mean_size": 3.4}, "ωB97M(2) against ωB97M-V": {"on_each_member's_sign": {"agree": 3, "disagree": 0}, "on_each_pair's_order": {"agree": 3, "disagree": 0}, "mean_difference": 4.4, "mean_absolute_difference_as_percent_of_the_mean_size": 3.7, "mean_absolute_difference_in_changes_between_members_as_percent_of_their_mean_size": 3.8}, "CCSD(T) against ωB97M-V": {"on_each_member's_sign": {"agree": 3, "disagree": 0}, "on_each_pair's_order": {"agree": 3, "disagree": 0}, "mean_difference": 7.3, "mean_absolute_difference_as_percent_of_the_mean_size": 6.2, "mean_absolute_difference_in_changes_between_members_as_percent_of_their_mean_size": 13.4}}}]}